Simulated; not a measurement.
{"formula": "Y2Mo4O15", "space_group": "P2_1/c", "property": "surface energy and band edges", "of": {"face": "(1 0 0)", "termination": "half a plane of O, with O at 0.34 Å and MoO at 0.76 Å beneath it as cut"}, "method": {"name": "r²SCAN on a slab, with HSE06 for the band edges that are marked so", "program": "dft", "known_error": "In our tests on ten faces, ionisation energies were on average 0.4 eV off in HSE06 and 0.8 in r²SCAN, and up to 1.1 and 1.7 too low (MgO), and seven faces' affinities 0.3 and 0.4 eV off on average, and up to 0.9 and 1.2; the surface energy is untested."}, "notes": ["The band edges are the crystal's own, and leave out the face's states in the gap.", "The cut leaves half of one plane on each side, and a face that ends in a whole plane can have very different values.", "The cut breaks 5.9 Mo–O (1.87 to 2.51 Å) and 3.9 Y–O (2.34 Å) bonds per nm², for the two new faces together.", "The slab is bare and stoichiometric. A learned potential (PET-OMat) chose its cut and starting positions, from which r²SCAN relaxed it, with its middle held. A reconstruction may have been missed.", "The remaining notes are on the crystal's structure and ground state.", "In a wide-gap oxide of Ti, V, Nb, Ta, Mo or W, the gap in r²SCAN is typically 0 to 15% below the measured edge of absorption, by our tests."], "caution": "Some of these results are doubtful; see the notes after them.", "structure": {"cell": {"a": 6.818, "b": 9.605, "c": 10.587, "beta": 105.27}, "sites": [["Y", "4e", 0.2892, 0.0231, 0.7246], ["Mo", "4e", 0.1196, 0.0962, 0.1551], ["Mo", "4e", 0.4195, 0.7435, 0.9893], ["O", "2a", 0, 0, 0], ["O", "4e", 0.0523, 0.0292, 0.2914], ["O", "4e", 0.1108, 0.2227, 0.6461], ["O", "4e", 0.2557, 0.6352, 0.3843], ["O", "4e", 0.2814, 0.6529, 0.0821], ["O", "4e", 0.3767, 0.0567, 0.1812], ["O", "4e", 0.3802, 0.168, 0.9006], ["O", "4e", 0.4791, 0.1266, 0.6039]], "relaxed_in": "r²SCAN", "starting_structure": "a measured one from the Crystallography Open Database", "slab": {"atoms": 126, "thickness_A": 19.7, "surface_cell": {"a": 9.61, "b": 10.59, "gamma": 90.0}}}, "values": {"surface_energy_J_per_m2": 0.41, "ionisation_energy_eV": 8.75, "electron_affinity_eV": 4.99, "ionisation_energy_hse06_eV": 9.53, "electron_affinity_hse06_eV": 4.73, "gap_at_face_eV": 3.48, "filled_surface_states_above_valence_top_eV": 0.28, "tensile_surface_stress_averaged_over_directions_N_per_m": 0.4, "outer_atoms_move_out_from_slab_middle_A": {"O": 0.25}}, "ground_state": {"method": "r²SCAN", "program": "dft", "energy_above_hull_meV_per_atom": 0, "magnetic_order": "none"}, "notes_on_the_results": {"notes": ["Relaxing moves O atoms by up to 3.2 Å, so the values are of a face that has rearranged, and may no longer end as it was cut.", "The gap at the face isn't converged with thickness: a thinner slab's is at most 3.11 eV."]}, "run_times": {"this_property": ["The learned potential PET-OMat, first guess at the structure, which DFT may not use (42 atoms): 16 s on 4 vCPUs (AMD EPYC).", "The learned potential PET-OMat, screening and relaxations of candidate slabs, 4 runs: from 3.1 min (at most 128 atoms, 1 face) to 23 min (at most 128 atoms, 13 faces) on 16 vCPUs (AMD EPYC), summing to 38 min.", "r²SCAN relaxation in a fixed cell, 5 runs (cell with vacuum): from 33 s (84 atoms, 6 k-points, 6 steps) to 2.5 min (126 atoms, 6 k-points, 9 steps) on 16 vCPUs (AMD EPYC), summing to 7.6 min.", "r²SCAN relaxation in a fixed cell (84 atoms, 4 k-points, cell with vacuum, 10 steps): 5.3 min on 4 vCPUs (Intel Xeon 6975P-C).", "r²SCAN single point, 3 runs: from 48 s (42 atoms, 24 k-points) to 99 s (84 atoms, 6 k-points, cell with vacuum) on 4 vCPUs, summing to 3.9 min.", "r²SCAN single point, 9 runs: from 6 s (42 atoms, 18 k-points) to 77 s (126 atoms, 6 k-points, cell with vacuum) on 16 vCPUs, summing to 5.2 min.", "r²SCAN single point with band energies, 3 runs (126 atoms, 6 k-points, cell with vacuum): from 1.9 min to 2.9 min (both of those: bands at 17 k-points) on 16 vCPUs, summing to 7.2 min.", "r²SCAN single point with band energies (42 atoms, 12 k-points, bands at 1 k-point): 22 s on 4 vCPUs (AMD EPYC).", "HSE06 single point with band energies (42 atoms, 12 k-points, bands at 2 k-points): 38 s on 32 vCPUs (AMD EPYC).", "HSE06 single point, 3 runs (84 atoms, cell with vacuum): from 15 min (2 k-points) to 97 min (4 k-points) on 32 vCPUs (AMD EPYC), summing to 2.2 h.", "Together these used 88 vCPU-hours.", "These runs were for 3 cuts of its faces together."]}}